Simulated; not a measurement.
{"formula": "SmAgAs2", "space_group": "P4/nmm", "property": "surface energy and work function", "of": {"face": "(0 0 1)", "termination": "half a plane of As, with Sm at 2.39 Å beneath it as cut"}, "method": {"name": "r²SCAN on a slab", "program": "our DFT code", "known_error": "In our r²SCAN tests, work functions were 0.2 eV too low on average and up to 0.7 (37 faces of 16 crystals), and five elements' mean surface energies within 21% of measurement; compounds' are untested."}, "notes": ["The surface stress is rough: in our test on one face of a metal, it went from 0.8 to 1.9 N/m with the mesh and the thickness.", "The cut leaves half of one plane on each side, and a face that ends in a whole plane can have very different values.", "The cut breaks 25.0 Sm–As (3.11 Å) and 12.5 As–As (2.83 Å) bonds per nm², for the two new faces together.", "The slab is bare and stoichiometric. A learned potential (PET-OMat) chose its cut and starting positions, from which r²SCAN relaxed it, with its middle held. A reconstruction may have been missed, and no other thickness was tried.", "The remaining notes are on the crystal's structure and ground state.", "A real form can lie above another if it is made at high pressure or temperature. DFT can also misrank two forms, as r²SCAN puts rutile above anatase, and hcp Co above bcc.", "Sm is calculated as trivalent, with its 4f electrons held in the core, so their moment and levels are left out. Its PAW file is pslibrary's, regenerated with an added f projector that was set by agreement with VASP."], "caution": "The crystal's structure or ground state is in some doubt; see the notes after the results.", "values": {"surface_energy_J_per_m2": 1.08, "work_function_eV": 5.07, "tensile_surface_stress_averaged_over_directions_N_per_m": -0.4, "outer_atoms_move_out_from_slab_middle_A": {"As": {"least": -0.28, "greatest": 0.1}}}, "structure": {"origin_choice": 2, "cell": {"a": 4.001, "c": 10.571}, "sites": [["Sm", "2c", 0.25, 0.25, 0.2742], ["Ag", "2a", 0.75, 0.25, 0], ["As", "2b", 0.75, 0.25, 0.5], ["As", "2c", 0.25, 0.25, 0.8201]], "relaxed_in": "r²SCAN", "starting_structure": "a calculated one from the Materials Project", "slab": {"atoms": 16, "thickness_A": 10.6, "surface_cell": {"a": 4.0, "b": 8.0, "gamma": 90.0}}}, "ground_state": {"method": "r²SCAN", "program": "our DFT code", "energy_above_hull_meV_per_atom": 14, "magnetic_order_without_4f_moments": "none"}, "notes_on_the_results": {"notes": ["Another cut of this face gives 1.43 J/m², as the mean of its two sides.", "The remaining notes are on the crystal's structure and ground state.", "Another structure of this formula, one from the Materials Project in space group Pnma, lies 9 meV per atom below the crystal."]}, "run_times": {"this_property": ["The learned potential PET-OMat, first guess at the structure, which DFT may not use (8 atoms): 8 s on 4 vCPUs (Intel Xeon).", "The learned potential PET-OMat, screening and relaxations of candidate slabs, 3 runs (at most 112 atoms): from 25 s (1 face) to 3.0 min (12 faces) on 16 vCPUs (AMD EPYC), summing to 3.9 min.", "Our DFT code, r²SCAN relaxation in a fixed cell, 3 runs (cell with vacuum): from 28 s (16 atoms, 45 k-points, 6 steps) to 92 s (24 atoms, 36 k-points, 6 steps) on 16 vCPUs, summing to 3.1 min.", "Our DFT code, r²SCAN relaxation in a fixed cell (8 atoms, 81 k-points, cell with vacuum, 4 steps): 30 s on 4 vCPUs (Intel Xeon).", "Our DFT code, r²SCAN single point, 4 runs: from 20 s (16 atoms, 686 k-points) to 77 s (40 atoms, 50 k-points, cell with vacuum) on 16 vCPUs, summing to 2.8 min.", "Our DFT code, r²SCAN single point, 4 runs (8 atoms): from 33 s (1,372 k-points) to 2.5 min (1,300 k-points) on 4 vCPUs (Intel Xeon), summing to 4.7 min.", "Together these used 3.0 vCPU-hours.", "These runs were for 4 cuts of its faces together."]}}